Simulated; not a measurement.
{"formula": "CaNi4Au8", "space_group": "I4/mmm", "property": "relaxed structure and formation energy", "method": {"name": "r²SCAN", "program": "dft", "known_error": "On magnetic metals in our tests, it missed measured formation enthalpies by 0.08 eV per atom and volumes by 2% on average. Its competing phases and elements may have used any of our builds. Put on one zero, their energies agreed within 0.13 meV per atom in nine of ten, but about one magnetic run in fifty ended in another state."}, "notes": ["A learned potential took the relaxation's first steps, and DFT finished it. No distortion of lower symmetry was looked for, except any that an order of spins or orbitals brings, so the crystal may be unstable against one.", "The hull is built from a list of measured and predicted phases of these elements, in the same method. Most of those were relaxed by a learned potential and then loosely by DFT, which in a few left the potential's cell as it was.", "In our tests the cohesive energies of 22 transition metals missed by 0.4 eV per atom on average, and a compound carries its elements' errors in proportion.", "The states at the Fermi level are averaged over about 0.1 eV.", "A label such as Au1 counts that element's sites, in the structure's order.", "The formation energy is relative to fcc Ca, ferromagnetic fcc Ni and fcc Au.", "Our list of phases has no other structure of this formula, so none was compared."], "caution": "Some of these results are doubtful; see the notes after them.", "structure": {"cell": {"a": 8.999, "c": 5.221}, "sites": [["Ca", "2a", 0, 0, 0], ["Ni", "8f", 0.25, 0.25, 0.25], ["Au", "8i", 0.3319, 0, 0], ["Au", "8j", 0.2781, 0.5, 0]], "relaxed_in": "r²SCAN", "before_relaxation": {"source": "a calculated one from the Alexandria database", "space_group": "I4/mmm", "cell": {"a": 9.097, "c": 5.289}, "sites": [["Ca", "2a", 0, 0, 0], ["Ni", "8f", 0.25, 0.25, 0.25], ["Au", "8i", 0.3332, 0, 0], ["Au", "8j", 0.2785, 0.5, 0]]}}, "values": {"formation_energy_eV_per_atom": -0.157, "energy_above_hull_meV_per_atom": 52, "cohesive_energy_eV_per_atom": 3.86, "band_gap_eV": 0.0, "states_at_fermi_level_per_eV_per_atom": 0.58, "unenhanced_sommerfeld_coefficient_mJ_per_K2_per_mol_of_atoms": 1.37, "density_g_per_cm3": 14.54, "volume_Å3_per_atom": 16.26, "magnetic_order": "antiferromagnetic", "kind_of_order_is_decided_in_this_method": false, "net_moment_μB_per_formula_unit": 0.0, "dimensions_of_bonding": 3, "is_polar": false, "nearest_neighbours_Å": {"Ni–Au": 2.61, "Ni–Ni": 2.61, "Ca–Au": 2.99}, "neighbours": {"Ca": "12 Au (4 at 2.99 and 8 at 3.29 Å) and 8 Ni at 3.44 Å", "Ni": "2 Ni at 2.61 Å, 8 Au (4 at 2.61 and 4 at 2.70 Å) and 2 Ca at 3.44 Å [icosahedron]", "Au1": "4 Ni at 2.70 Å, 9 Au at 2.79 to 3.37 Å and 1 Ca at 2.99 Å", "Au2": "4 Ni at 2.61 Å, 6 Au (2 at 2.79, 2 at 2.82 and 2 at 2.92 Å) and 2 Ca at 3.29 Å [distorted icosahedron]"}, "lowest_mixture_of_other_formulas": [{"formula": "CaAu6", "space_group": "C2/c", "share_of_atoms": 0.538, "formation_energy_eV_per_atom": -0.388, "structure_is_from": "OQMD"}, {"formula": "Ni", "share_of_atoms": 0.308}, {"formula": "Au", "share_of_atoms": 0.154}], "energy_above_that_mixture_meV_per_atom": 52}, "notes_on_the_results": {"notes": ["The magnetic order is undecided, since the lowest states are too close to rank with confidence. DFT often gives a metal weak moments that the real one lacks, so this one's may not be real.", "Its bands and formation energy have no values with spin–orbit coupling, since the further runs for that didn't find the crystal's magnetic state again. Those runs have no gap, with the coupling or without it."]}, "run_times": {"relaxation_and_ground_state": ["The learned potential PET-OMat, first guess at the structure, which DFT may not use (13 atoms): 9 s on 4 vCPUs (AMD EPYC).", "r²SCAN single point, 5 runs (13 atoms): from 15 s (192 k-points, spin-polarised, light settings) to 35 s (160 k-points, spin-polarised, light settings) on 4 vCPUs, summing to 1.8 min.", "r²SCAN single point, 9 runs (spin-polarised): from 16 s (13 atoms, 160 k-points, light settings) to 1.8 min (26 atoms, 250 k-points) on 16 vCPUs (AMD EPYC), summing to 6.1 min.", "r²SCAN relaxation, 2 runs (spin-polarised, 5 steps): 28 s (13 atoms, 160 k-points) and 6.7 min (26 atoms, 250 k-points) on 16 vCPUs (Intel Xeon).", "r²SCAN single point, 2 runs (spin-polarised, light settings): 43 s (26 atoms, 80 k-points) and 73 s (13 atoms, 160 k-points) on 16 vCPUs (AMD EPYC).", "r²SCAN single point with band energies (26 atoms, 250 k-points, bands at 120 k-points, spin-polarised): 2.3 min on 16 vCPUs (AMD EPYC).", "r²SCAN single point with density of states (26 atoms, 54 k-points, 432-point k-mesh for the density of states, spin-polarised): 3.7 min on 16 vCPUs (Intel Xeon).", "r²SCAN+SOC single point with density of states (26 atoms, 54 k-points, 432-point k-mesh for the density of states): 4.1 min on 16 vCPUs (AMD EPYC).", "Together these used 6.9 vCPU-hours."]}}